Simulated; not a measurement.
{"formula": "Zn3Ta2O8", "space_group": "C2/c", "property": "vacancy", "of": {"defect": "Ta vacancy", "charge": 0}, "method": {"name": "r²SCAN supercell, relaxed in a fixed cell", "program": "dft", "known_error": "In 25 pure metals the vacancy's energy was 0.3 eV from the measured one on average and up to 1.1 eV off, and five vacancies other than O's in compounds with a gap were 0.2 to 1.1 eV too low; no alloy or metallic compound was checked, and of magnetic compounds only two oxides, whose O vacancies were 0.3 and 0.9 eV too high."}, "notes": ["It is in a supercell of 130 atoms that repeats every 12.7 Å.", "In the compound the chemical potential of Ta is at most its element's, and wherever it is lower, the vacancy costs less by as much.", "Only the neutral defect was calculated, though in a crystal with a gap a charged one may cost less.", "The values leave out spin–orbit coupling.", "The remaining notes are on the crystal's structure and ground state.", "In a wide-gap oxide of Ti, V, Nb, Ta, Mo or W, the gap in r²SCAN is typically 0 to 15% below the measured edge of absorption, by our tests."], "caution": "Some of these results are doubtful; see the notes after them.", "values": {"formation_energy_with_its_atom_put_in_its_element_eV": 15.51, "the_same_with_no_atom_moved_eV": 19.08, "element_as": "bcc Ta (space group Im-3m)", "change_of_net_moment_muB": 1.0}, "structure": {"cell": {"a": 8.866, "b": 8.41, "c": 9.504, "beta": 116.1}, "sites": [["Zn", "4e", 0, 0.2378, 0.25], ["Zn", "8f", 0.1579, 0.4778, 0.9954], ["Ta", "8f", 0.0813, 0.1424, 0.6272], ["O", "8f", 0.04, 0.1014, 0.1045], ["O", "8f", 0.0548, 0.3639, 0.5905], ["O", "8f", 0.15, 0.1345, 0.8552], ["O", "8f", 0.1968, 0.3767, 0.3547]], "relaxed_in": "r²SCAN", "starting_structure": "a calculated one from the Materials Project"}, "ground_state": {"method": "r²SCAN", "program": "dft", "energy_above_hull_meV_per_atom": 0, "magnetic_order": "none"}, "notes_on_the_results": {"notes": ["Relaxing moves the nearest atoms: 6 O by between 0.86 Å inwards and 0.26 Å outwards. That counts only the distance from the site, and the whole move is up to 1.55 Å. The distances that shorten by 0.4 Å or more, to under 3.6 Å, are 1 O–O from 2.77 to 1.30 Å, 1 Ta–Zn from 3.41 to 2.93 Å, 1 O–O from 2.87 to 1.41 Å, 2 O–Zn from 3.17 to 2.06 Å, 1 Ta–Zn from 4.31 to 3.43 Å, 1 Zn–Zn from 4.15 to 3.27 Å and 9 more, which may include new bonds. Further out, 2 Zn move by 0.8 to 1.0 Å.", "The crystal's gap in r²SCAN is 4.26 eV, and the vacancy leaves 2.0 electrons in it, about 0.6 eV above the valence band, and 1.0 empty states in it, about 1.5 eV above the valence band. Further filled levels lie up to about 0.3 eV above the valence band.", "Many real oxides, nitrides and halides trap a hole on one or two anions beside a cation's vacancy, and a functional without exact exchange tends to spread it. So such a vacancy's empty levels may lie much deeper in the gap, and nothing here shows that it is a shallow acceptor.", "A learned potential (PET-OMat) gave DFT its first guess. It also pushed the atoms around this vacancy to look for other minima, and the lowest that it reached in that way led DFT to a higher form. Six further starting structures for DFT had a new bond or two between the vacancy's anions. One of those gave the lowest form. Also relaxed: the same site from a pushed guess, 0.53 eV higher (its largest move is Zn's 1.74 Å and its shortest new contact is O–O at 1.26 Å); the same site from a starting structure with bonded anions, 0.83 eV higher (its largest move is Zn's 2.31 Å, its shortest new contact is O–O at 1.32 Å and its highest filled level lies about 0.9 eV above the valence band); the same site from a starting structure with bonded anions, 1.15 eV higher (its largest move is O's 1.35 Å, its shortest new contact is O–O at 1.33 Å and its highest filled level lies about 1.0 eV above the valence band); the same site from a starting structure with bonded anions, 1.31 eV higher; the same site from a starting structure with bonded anions, 1.81 eV higher; the same site from a starting structure with bonded anions, 3.16 eV higher."]}, "run_times": {"this_property": ["The learned potential PET-OMat, relaxations of a supercell with a vacancy (129 atoms, 1 defect position): 4.8 min on 16 vCPUs (AMD EPYC).", "r²SCAN relaxation in a fixed cell, 3 runs (129 atoms, 8 k-points): from 10 s (15 steps) to 15 s (spin-polarised, 13 steps) on one H100 GPU, summing to 36 s.", "r²SCAN relaxation in a fixed cell, 14 runs (8 k-points): from 2.3 min (130 atoms, 8 steps) to 9.1 min (129 atoms, spin-polarised, 16 steps) on 16 vCPUs (AMD EPYC), summing to 74 min.", "r²SCAN single point, 16 runs (129 atoms, spin-polarised): from 92 s to 4.3 min (both of those: 8 k-points) on 16 vCPUs (AMD EPYC), summing to 42 min.", "r²SCAN single point, 2 runs (26 atoms): 17 s (60 k-points) and 18 s (40 k-points) on 4 vCPUs.", "r²SCAN single point, 3 runs (129 atoms, 8 k-points, spin-polarised): 5 to 8 s each on one H100 GPU, summing to 20 s.", "Together these used 32 vCPU-hours and 56 s of an H100.", "Its runs, timed or not, include those on the perfect crystal, but not any shared ones behind its element's energy."]}}